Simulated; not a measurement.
{"formula": "SrRh3Ge2", "space_group": "Imma", "property": "Bader charges", "method": {"name": "r²SCAN, with Bader's analysis of the density", "program": "our DFT code", "known_error": "In our tests on over 100 crystals, our DFT code's and VASP's mean charges of an element differed by 0.01 e in the median, and by about 0.3 e at most, in perchlorates, where our DFT code's match a calculation with all the electrons."}, "notes": ["A Bader charge is not an oxidation state: in a salt it's usually smaller, and in an alloy it also counts how the atoms share the space.", "Our own script averages the atoms' charges, and gives any maximum of the density on a bond between two like atoms of a non-metal or metalloid to those atoms.", "Electrons between the atoms, as in an electride, count as an atom's unless the density has a maximum there."], "values": {"mean_charges_e": {"Sr": 1.4, "Rh": -0.59, "Ge": 0.19}, "mean_basin_volumes_Å3": {"Sr": 17.7, "Rh": 19.4, "Ge": 14.6}}, "structure": {"cell": {"a": 7.338, "b": 9.966, "c": 5.75}, "sites": [["Sr", "4e", 0, 0.25, 0.7286], ["Rh", "4c", 0.25, 0.25, 0.25], ["Rh", "8f", 0.2734, 0, 0], ["Ge", "8h", 0, 0.081, 0.2165]], "relaxed_in": "r²SCAN", "starting_structure": "a calculated one, made by putting other elements into a structure from the Materials Project or the Crystallography Open Database and relaxing it with the learned potential PET-OMat"}, "ground_state": {"method": "r²SCAN", "program": "our DFT code", "energy_above_hull_meV_per_atom": 0, "magnetic_order": "none"}, "run_times": {"this_property": ["Our DFT code, r²SCAN single point with Bader charges (12 atoms, 576 k-points): 24 s on 16 vCPUs (Intel Xeon)."]}}